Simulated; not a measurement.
{"formula": "VWPt4", "space_group": "P4/mmm", "property": "Bader charges", "method": {"name": "r²SCAN, with Bader's analysis of the density", "program": "our DFT code", "known_error": "In our tests on over 100 crystals, our DFT code's and VASP's mean charges of an element differed by 0.01 e in the median, and by about 0.3 e at most, in perchlorates, where our DFT code's match a calculation with all the electrons."}, "notes": ["Sites are numbered by element in the order of the structure's list, and are given only where an element's atoms differ by 0.05 e or more.", "A Bader charge is not an oxidation state: in a salt it's usually smaller, and in an alloy it also counts how the atoms share the space.", "Our own script averages the atoms' charges, and gives any maximum of the density on a bond between two like atoms of a non-metal or metalloid to those atoms.", "Electrons between the atoms, as in an electride, count as an atom's unless the density has a maximum there.", "The values leave out spin–orbit coupling."], "caution": "The crystal's structure or ground state is in some doubt; see the notes after the results.", "values": {"mean_charges_e": {"V": 1.22, "W": 1.04, "Pt": -0.56}, "charges_of_unlike_sites_e": {"Pt1": -0.51, "Pt2": -0.62}, "mean_basin_volumes_Å3": {"V": 9.4, "W": 12.8, "Pt": 16.9}}, "structure": {"cell": {"a": 2.753, "c": 11.864}, "sites": [["V", "1a", 0, 0, 0], ["W", "1d", 0.5, 0.5, 0.5], ["Pt", "2g", 0, 0, 0.3379], ["Pt", "2h", 0.5, 0.5, 0.1554]], "relaxed_in": "r²SCAN", "starting_structure": "a calculated one from the Alexandria database"}, "ground_state": {"method": "r²SCAN", "program": "our DFT code", "energy_above_hull_meV_per_atom": 33, "magnetic_order": "antiferromagnetic"}, "notes_on_the_results": {"notes": ["The remaining notes are on the crystal's structure and ground state.", "Only some starts reach its moments, and DFT often gives such a metal moments that the real one lacks, so this one's may not be real."]}, "run_times": {"this_property": ["Our DFT code, r²SCAN single point with Bader charges (12 atoms, 784 k-points, spin-polarised): 30 s on 16 vCPUs (AMD EPYC)."]}}